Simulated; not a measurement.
{"step": "CH2* + O* → CH* + OH*", "face": "Ir(211)", "about": "Part of a network of reactions for the thermal atomic layer deposition of Ir on itself. The slab was cut from the crystal at rev-vdW-DF2's lattice (a = 3.859 Å), and is 8.5 Å thick, with its lowest 50% of atoms held. It has (111) terraces three atoms wide, between (100) steps. In rev-vdW-DF2's tests of this slab with Cl, CO and an adatom, a finer k-mesh than the energies' moved an energy of adsorption by up to 0.008 eV (0.4%), a wider cell (where the site was the same) by 0.009 eV (0.5%), and more held layers by 0.02 eV (1.2%), where the percentages are of those energies' mean size.", "method": "Plane-wave PAW DFT in our DFT code. rev-vdW-DF2 made the structures and vibrations, from starts that learned potentials proposed, and r²SCAN+rVV10, optB88-vdW and RPBE are single points on those structures. optB88-vdW is close kin to rev-vdW-DF2, so their agreement shows little, and RPBE has no dispersion, so it binds large fragments too weakly. A star marks what is adsorbed. Each fragment is alone in its cell on a clean face, where a film that grows is crowded and rough. Energies are electronic, with no zero-point energy unless they say so. The slab is Ir72, with its lowest 36 atoms held, in a cell of 1.09 nm² by 25 Å, with a dipole correction. Its k-mesh is 2×2 shifted for structures and 3×3 shifted for energies, which are extrapolated from a Gaussian smearing of 0.2 eV. Each energy had a search for lower electronic states. rev-vdW-DF2's also tested for a magnet, and the other methods have spin only where it found one. Wavenumbers are with the slab held still, so by the reduced mass the stretch of a bond to one of its atoms is too low, by up to about half where that atom is much the lighter. Reactants and products are each at their lowest found, and apart, from runs that aren't among those timed here. Atoms count as bonded within 1.22 times the sum of their covalent radii plus 0.1 Å, and hollows of different stacking aren't told apart.", "search": "The learned potential PET-MAD began 18 scans and 40 guesses with the bonds half made, and refined the lowest, which it also tried at 24 other places. Another learned potential climbed from 32 copies of the lowest tops. DFT tried 2 of the lowest paths, and a lower one may exist. Moves between sites and conformers are taken to be faster than the step. One calculator jumped between all these structures, which is the likely cause of any warning on its trajectory's energy.", "known_errors": ["Against 15 barriers of small molecules on Ru, Rh, Ir and NiAl, derived from measurements (three are those of functionals that match molecular beams, one of them RPBE), the mean absolute error was 0.41 eV (46% of the mean size) in rev-vdW-DF2, 0.50 (55%) in r²SCAN+rVV10, 0.35 (39%) in optB88-vdW and 0.16 (18%) in RPBE. On average rev-vdW-DF2 put the 7 from the gas 0.56 eV (77%) too low, the 5 splittings on the surface 0.29 eV (31%) too low and the 3 recombinations 0.28 eV (22%) too high. In rev-vdW-DF2, 29 differences between them of over 0.2 eV (0.87 on average) were 58% off, and 86% had the right sign. So rev-vdW-DF2 missed our pass mark (0.2 eV and 25%, with differences under 50% off and 85% right in sign). RPBE met it. Trends between faces are barely tested. No measured case had a halogen, a precursor or a large ligand, or was on Mo or a silicide.", "A random 162 steps were searched again on PET-MAD alone, about three times as hard and from another seed. In rev-vdW-DF2 its top was over 0.1 eV lower (about 14% of a typical barrier) in 24, and that much higher in 11. Only 10 of the lower ones were converged saddles that lead to the products, and those were at most 0.5 eV lower.", "As a test of the program alone, VASP made r²SCAN+rVV10 single points on the same structures for 1099 steps of smaller fragments without spin. Its barriers differed from our DFT code's by a mean 0.004 eV (0.6% of their mean size), and by at most 0.03."], "outcome": "The top is a saddle that was converged on DFT's forces, with a negative curvature along its mode. DFT relaxations from its two sides gave the structures before and after it. Those could stop at 0.05 eV/Å, so either may be a shelf and no true minimum.", "top_above_the_reactants_eV": {"rev-vdW-DF2": 1.61, "r²SCAN+rVV10": 1.68, "optB88-vdW": 1.72, "RPBE": 1.91, "range": "0.30 eV, 17% of their mean size (0.11 eV without RPBE)"}, "reaction_energy_eV": {"rev-vdW-DF2": -0.11, "r²SCAN+rVV10": -0.19, "optB88-vdW": -0.03, "RPBE": 0.0, "range": "0.19 eV, of values near zero (0.16 eV without RPBE)", "signs": "too near zero to tell"}, "rates": {"about": "By transition-state theory, at kT/h over the highest in free energy of the top and the two sides, with no tunnelling, diffusion or count of equivalent paths. Where two fragments meet, a constant is per site, and is to be multiplied by both coverages. The adsorbate's atoms vibrate harmonically on a rigid slab, with imaginary modes and those under 50 cm⁻¹ raised to that, which understates the entropy of what is loosely bound.", "°C": [200, 300, 400], "forward": {"rev-vdW-DF2_zero_point_change_to_the_top_eV": -0.15, "rev-vdW-DF2_prefactor_over_the_top_at_300_°C_per_s": "3.2e+12", "log10_rate_constant_per_s": {"rev-vdW-DF2": [-3.1, -0.4, 1.6], "r²SCAN+rVV10": [-3.8, -0.9, 1.1], "optB88-vdW": [-4.3, -1.3, 0.8], "RPBE": [-6.3, -3.0, -0.7], "range": [3.2, 2.6, 2.3], "range_without_RPBE": [1.2, 0.9, 0.8]}}, "backward": {"rev-vdW-DF2_zero_point_change_to_the_top_eV": -0.17, "rev-vdW-DF2_prefactor_over_the_top_at_300_°C_per_s": "4.7e+12", "log10_rate_constant_per_s": {"rev-vdW-DF2": [-3.9, -1.0, 1.1], "r²SCAN+rVV10": [-5.5, -2.3, 0.0], "optB88-vdW": [-4.3, -1.3, 0.8], "RPBE": [-5.9, -2.6, -0.3], "range": [2.0, 1.6, 1.4], "range_without_RPBE": [1.6, 1.3, 1.1]}}}, "in_rev-vdW-DF2": {"apart": {"CH2*": "C to 2 Ir", "O*": "O to 2 Ir", "CH*": "C to 3 Ir", "OH*": "O to 2 Ir"}, "along_the_path": {"before": {"eV_against_the_top_on_the_structures_mesh": -0.82, "parting_C1–H3_Å": 1.1, "forming_H3–O4_Å": 2.35, "bonded": "C to 2 Ir; O to 2 Ir"}, "top": {"eV_against_the_top_on_the_structures_mesh": 0.0, "parting_C1–H3_Å": 1.36, "forming_H3–O4_Å": 1.31, "bonded": "C to 3 Ir; O to 2 Ir"}, "after": {"eV_against_the_top_on_the_structures_mesh": -1.37, "parting_C1–H3_Å": 3.08, "forming_H3–O4_Å": 0.98, "bonded": "C to 3 Ir; O to 2 Ir"}}, "at_the_top": {"bonds_to_the_slab_Å": {"C1–Ir(s)": [2.01, 2.06, 2.4], "O4–Ir(s)": [2.01, 2.02]}, "own_bonds_Å": {"C1–H2": 1.11, "C1–H3": 1.36}, "bader_charge_e": -0.88, "bader_charges_e": {"C1": -0.52, "H2": 0.09, "H3": 0.39, "O4": -0.84}, "work_function_eV": {"clean": 5.53, "with_it": 5.48}, "d_band_centre_of_the_bonded_atoms_when_clean_eV": -2.12, "largest_move_of_a_slab_atom_Å": 0.14, "wavenumbers_cm-1": "1574i 196 313 390 448 496 609 663 778 1087 1192 2857", "structure_Å": "C1 0.00 0.00 0.45; H2 0.65 -0.31 1.30; H3 -1.21 -0.39 0.94; O4 -2.26 -1.14 1.21; Ir(s) -0.35 -0.94 -1.35; Ir(s) -0.03 1.71 -0.59; Ir(s) 2.11 -0.04 -0.67; Ir(s) -1.77 -2.74 0.07; Ir(s) -3.89 -0.86 0.08"}}, "run_times": ["a search for a fragment's poses with the learned potential PET-MAD (75 atoms): 109 s on 16 vCPUs (Intel Xeon).", "a search for a step's saddles with the learned potential PET-MAD (76 atoms): 2,184 s on 16 vCPUs (Intel Xeon).", "rev-vdW-DF2 search for a saddle and its ends in our DFT code, with the learned potential PET-MAD choosing the steps (76 atoms): 582 s on 16 vCPUs (AMD EPYC).", "rev-vdW-DF2 relaxation of a slab in our DFT code (72 atoms): 37 s on 16 vCPUs (AMD EPYC).", "rev-vdW-DF2 single point on a slab in our DFT code, with a search for lower electronic states, 3 runs (72 to 76 atoms): 23 to 363 s each on 16 vCPUs (AMD EPYC).", "r²SCAN+rVV10 single point on a slab in our DFT code, with a search for lower electronic states, 2 runs (72 to 76 atoms): 120 to 563 s each on 16 vCPUs (AMD EPYC, Intel Xeon).", "optB88-vdW single point on a slab in our DFT code, with a search for lower electronic states, 2 runs (72 to 76 atoms): 48 to 149 s each on 16 vCPUs (AMD EPYC, Intel Xeon).", "RPBE single point on a slab in our DFT code, with a search for lower electronic states, 2 runs (72 to 76 atoms): 37 to 98 s each on 16 vCPUs (AMD EPYC, Intel Xeon).", "searches for saddles and their ends with a learned potential, and not DFT (76 atoms): 21 s on one shared H100.", "rev-vdW-DF2 force constants of an adsorbate by finite differences in our DFT code (76 atoms): 869 s on 16 vCPUs (Intel Xeon)."]}